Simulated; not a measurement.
{"film": "amorphous In–Ga–Zn oxide (In:Ga:Zn = 1:1:2)", "defect": "a doubly ionised oxygen vacancy", "series": "Oxygen vacancies in whole cells of amorphous In–Ga–Zn oxides, from film to film", "method": "Plane-wave PAW DFT in our DFT code, at the one k-point (¼, ¼, ¼) and at the film's own fixed lattice. r²SCAN found the structures, with the middle of a smooth cutoff at 330 eV in the searches and then at 540 eV. HSE06, DD-PBE0 and HISS are single points at those structures, at 510 eV. DD-PBE0 has 1/ε∞ = 0.28 of exact exchange, by the film's calculated ε∞, and HISS is a double range-separated hybrid. An even number of electrons was relaxed without spin, and then tested for a lower magnetic state in r²SCAN, but not in the hybrids. \"HSE06, relaxed\" has each structure converged again in HSE06. The search alone was at the k-point (½, ½, ½). A site is named by the metals about its O in the perfect film. A vacancy's site is the O's place that is left over when all O are matched to those by the least movement. The vacancy was relaxed at every O, and again with each near O halfway into it. Further starts came from a learned potential, which relaxed nine hard shakes at every O, and annealed the 16 lowest sites for 16 ps at up to 900 K. The neutral vacancy was relaxed at every O and about the lowest ionised forms, with metals drawn together, but had no anneal of its own, which may raise the level. A neutral form counts only if it keeps its electrons, though one that gives them to the conduction band may lie lower. A minimum or a hop wasn't kept if its atoms that move over 0.5 Å (16 or more, for a neutral form) form a chain across the cell, and so join their own images. A glass can relax for good when it's disturbed. So at low or limiting minima the defect was undone and the film relaxed, and any gain of over 0.05 eV was added back there, and at each minimum that is nearer to that film than to the first. That test can miss a gain, so a low site may still owe some of its depth to one. It can also find a gain that a form hadn't taken, which puts that form too high. A vacancy's O was put back in its own place and in other holes, 24 of them for the lowest sites. A minimum's chain across the cell was counted from the first film. But once the search had ended, up to two refused minima of charge +2 were tested further, if they lay over 0.05 eV under the lowest and had no chain as counted from a film that had relaxed for good. Each was kept if it stayed that low after more tests for a gain, and also after allowing for its change against plain vacancies in a cell four times as large. A gain that those tests found was also added back at any kept minimum that is nearer to its film than to every earlier one. The table's energies are r²SCAN single points at 540 eV on the search's structures. An O's lowest minimum may also be one that the search for hops came upon, and the low sites were searched hardest. The cell's lowest were relaxed again at 540 eV. A linear fit of ours, of the hybrids' energies to interatomic distances, then picked any further minima of charge +2 that a hybrid might put under the lowest, and up to three of those were converged too. One was passed over if it lay in another relaxed film, or if its own or a neighbour's undoing showed a gain in r²SCAN, or by that fit one of over half its depth in a hybrid. No value is the fit's. A formation energy has the Fermi level at the same method's conduction edge, with the atoms at rest, counts O from ½O₂ and H from ½H₂, and has Kumagai and Oba's correction for a charge's images, as the mean over the cell's converged structures at that charge. The level is the Fermi level at which the lowest forms that were found at the two charges tie, wherever they lie in the cell. It's counted from that edge, so one in the gap is negative. Lengths, charges and harmonic wavenumbers are r²SCAN's. In, Ga and Zn count as bonded to O within 2.65, 2.35 and 2.5 Å, and to H within 2.45, 2.2 and 2.25. A bond to O is broken or made if it passes that by 0.15 Å on both sides.", "film's_making": "The film is modelled by 8 cubic, periodic and stoichiometric cells of 162 atoms, with no surface and no hydrogen of their own. A learned potential cooled each from a melt, at 30 K/ps from 1,900 to 700 K, at no pressure. Most compositions were cooled more slowly, but those like this one then tend to crystallise. r²SCAN relaxed the cells to zero pressure, though a cube keeps a shear stress of about 1 GPa, and aged them: it put a vacancy (neutral, and +2) or a proton at each O, or a hydride beside each metal atom, relaxed, undid that and relaxed again, and kept any form that was over 0.04 eV lower with no O–O or metal–metal bond. A wider search can still find lower ones. A sputtered or ALD film isn't made so, and its structure may differ.", "known_errors": "In six cells of different compositions, r²SCAN's search for the ionised vacancy went on with more starts at every O, about 65% more hops and a longer anneal at 1,000 K, which lowered the lowest site in two, by 0.05 and 0.15 eV (2 and 10% of the long-range barrier). None of those cells was of lowered density. A minimum that is nearer to several relaxed films than to the first takes the greatest of their gains, which may be too much. At the search's own sites every method takes r²SCAN's gain, which the lowest has in about a third of the cells. Some of a site's depth in a hybrid may be a gain of the film's that r²SCAN lacks. The remaining tests were of defects at single sites in such films. Forms in five compositions were relaxed again in cells eight times as large, in r²SCAN at the lower cutoff and with no new search. Some bare vacancies then gave their electrons to the band, and fell by 0.4 to 1.5 eV (30% of r²SCAN's gap or more), so the small cell can hold forms that a film wouldn't. They were all three neutral ones whose filled level lay within 0.3 eV of the conduction edge, three of 13 from there to 0.7, and seven of nine at +1 within 0.6, but none of 13 deeper forms. With electrons kept at the defect, 39 levels moved by 0.05 eV (root mean square; 4% of that gap), and 81 formation energies by 0.06, but 20 others, in which more than five atoms move over 0.5 Å, by 0.18 (15%). At the same structures, 16 r²SCAN levels differed in VASP by 0.04 eV, and 40 formation energies by 0.07 (root mean squares; 3 and 5% of the gap). From each method's conduction edge, 29 levels lay on average 0.57 eV higher in r²SCAN than in the RPA with G₀W₀'s edge, and 0.40 higher in HSE06 (19 and 14% of G₀W₀'s gap). DD-PBE0's and HISS's differed from the RPA's by 2 and 5% of it (root mean squares), though their gaps are 17% wider.", "lab_check": "We found no measured thermodynamic level or formation energy of this defect in an amorphous film, so those and their trends with composition are unchecked. In crystalline ZnO, each method makes the vacancy deep, with no stable +1 charge, as is observed. Its filled level's depth there was 32% (1.0 eV) less than its absorption peak's energy in HSE06, which misses our bar of 0.8 eV, and 9 to 11% less in DD-PBE0 and HISS. With no bar set, 53 neutral vacancies' filled levels in amorphous InGaZnO₄ were compared with the mean optical depths of states in two sorts of transistor, which were put down to vacancies only by comparison with DFT. On average HSE06's were 17 and 31% too shallow, DD-PBE0's 36 and 13% too deep, and HISS's within 15%. HSE06's gap of amorphous InGaZnO₄ is 21% under measured ones, and DD-PBE0's and HISS's are 8 to 9% over.", "cell": {"name": "cell 8", "atoms": "In18 Ga18 Zn36 O90", "side_Å": 12.73, "film's_density_g/cm³": 5.67, "defects_per_cm³": "5e+20"}, "table_in_r²SCAN": {"columns": "the O that was taken out and its metals; after a plain relaxation, the O whose place is vacant, the furthest move of an atom in Å and the energy; and the energy of the lowest minimum that was found with the first O's place vacant. Energies are in eV, over the table's lowest.", "rows": ["72 InGaZn 72 0.8 1.77 0.45", "73 InGaZn2 73 0.7 2.15 2.15", "74 In2Zn2 74 0.9 1.92 1.92", "75 InGaZn 75 0.5 2.55 1.93", "76 InGaZn2 76 1.1 0.87 0.87", "77 InGaZn 77 1.0 1.12 0.18", "78 In2Zn 78 1.2 1.56 1.56", "79 Ga2Zn 79 1.1 1.93 1.93", "80 InGaZn2 80 1.0 2.46 2.17", "81 Zn4 81 0.8 2.12 1.86", "82 InZn2 82 1.0 1.05 1.05", "83 In3Zn 83 1.2 0.74 0.57", "84 In3Zn 84 0.5 1.11 0.67", "85 InGa2 85 1.2 3.13 3.13", "86 In3Zn 99 2.5 0.53 2.72", "87 Ga2Zn2 87 1.8 1.33 1.13", "88 InGaZn2 88 0.5 2.87 2.87", "89 Ga2Zn 89 0.8 0.97 0.53", "90 InGaZn2 90 1.1 1.22 0.40", "91 Ga2Zn 91 1.0 2.41 2.41", "92 InGaZn 92 0.7 2.88 2.56", "93 InZn3 93 0.9 1.85 1.85", "94 Ga2Zn 94 1.7 2.70 2.70", "95 In2Ga 95 0.7 2.28 1.70", "96 InGaZn 96 0.9 0.67 0.11", "97 In2Zn2 97 0.9 1.05 1.05", "98 In2Zn2 98 0.8 0.69 0.41", "99 In2Zn 99 0.8 0.53 0.28", "100 Ga2Zn 100 1.4 1.49 1.49", "101 In2Ga 101 0.7 2.40 2.11", "102 GaZn3 102 1.0 1.27 1.27", "103 In2Zn2 103 0.9 2.69 1.47", "104 Ga2Zn 104 0.7 1.67 1.67", "105 Ga2Zn 105 0.5 2.46 1.27", "106 GaZn3 106 1.1 2.49 2.49", "107 InGaZn2 107 0.6 2.28 2.15", "108 In2Zn2 108 1.2 1.07 0.34", "109 In2Zn 109 0.6 2.88 2.88", "110 GaZn3 110 0.7 0.87 0.45", "111 GaZn2 111 1.2 1.22 1.22", "112 InGaZn2 112 1.1 2.28 2.28", "113 InGaZn2 113 1.7 1.90 1.90", "114 Ga2Zn 114 1.8 0.97 0.97", "115 In2GaZn 115 0.6 2.52 1.59", "116 GaZn2 116 0.9 1.45 0.68", "117 In2Ga 117 1.3 0.97 0.81", "118 In2Ga 118 1.1 0.51 0.09", "119 Ga2Zn 119 0.7 1.80 1.13", "120 GaZn2 120 1.1 2.31 2.02", "121 InZn2 121 0.8 1.30 0.65", "122 InZn3 122 1.5 1.72 1.72", "123 Zn4 123 1.0 1.62 1.62", "124 GaZn3 124 0.6 2.15 1.76", "125 InGaZn 125 1.1 1.44 1.44", "126 InGa2 126 1.5 1.39 1.34", "127 In2Ga 127 1.1 1.41 1.31", "128 In2GaZn 128 1.3 1.51 1.51", "129 InGa2Zn 129 1.2 0.86 0.37", "130 InGaZn2 130 1.3 1.97 1.97", "131 In2Zn2 118 1.7 0.36 0.00", "132 GaZn3 132 1.2 2.07 2.04", "133 In2Zn2 133 0.7 1.84 1.84", "134 In2GaZn 134 1.4 1.82 1.62", "135 Zn4 135 1.6 0.93 0.93", "136 In2Zn 136 1.3 0.76 0.58", "137 InGaZn2 137 0.9 1.42 1.32", "138 InGaZn2 138 1.6 1.88 1.88", "139 Zn4 139 0.8 2.58 2.18", "140 GaZn2 140 1.5 1.16 0.69", "141 In2Zn2 141 0.7 1.22 1.05", "142 In3Zn 142 1.3 0.61 0.57", "143 In2Ga 143 1.0 2.15 2.15", "144 InGaZn2 144 0.6 2.19 1.88", "145 InGaZn2 145 1.2 0.85 0.66", "146 InGaZn 146 1.2 1.78 1.78", "147 Ga2Zn 147 0.5 2.36 1.20", "148 InZn3 148 0.6 2.86 2.77", "149 InGaZn 149 1.0 0.99 0.99", "150 InZn3 150 0.6 1.79 1.50", "151 In3Zn 151 0.7 1.50 1.50", "152 Zn4 152 0.7 1.16 0.42", "153 GaZn2 153 1.3 2.19 2.19", "154 In2Ga 154 1.3 1.54 1.01", "155 InGa2Zn 155 0.4 3.90 2.70", "156 In2Zn2 156 1.0 0.96 0.17", "157 GaZn3 157 0.9 1.94 1.40", "158 InGaZn2 158 0.6 2.20 1.85", "159 InZn2 159 0.8 1.77 1.77", "160 GaZn3 160 0.7 2.40 2.40", "161 In2Zn2 161 0.9 1.58 1.58"], "after_a_plain_relaxation": {"mean_eV": 1.69, "standard_deviation_eV": 0.71, "mean_by_metals_eV": {"In3Zn": "0.90 at 5 sites", "In2Zn2": "1.34 at 10 sites", "InZn2": "1.37 at 3 sites", "In2Zn": "1.43 at 4 sites", "In2Ga": "1.61 at 7 sites", "InGaZn": "1.65 at 8 sites", "GaZn2": "1.67 at 5 sites", "Zn4": "1.68 at 5 sites", "Ga2Zn": "1.88 at 10 sites", "GaZn3": "1.88 at 7 sites", "InGaZn2": "1.89 at 14 sites", "In2GaZn": "1.95 at 3 sites", "InZn3": "2.06 at 4 sites"}}}, "cell's_gap_eV": {"r²SCAN": 1.32, "HSE06": 2.43, "DD-PBE0": 3.41, "HISS": 3.34, "HSE06, relaxed": 2.46}, "lowest_at_charge_+2": [{"site": "O 131 (In2Zn2)", "its_metals_in_the_perfect_film_(and_how_many_O_each_has)": "Zn at 1.90 Å (4 O), In at 2.09 Å (5 O), In at 2.17 Å (6 O), Zn at 2.24 Å (5 O)", "film's_change": {"furthest_move": "O by 1.72 Å", "move_over_0.5_Å": "5 O, 5 Zn, 1 Ga and 2 In", "bonds_broken": "2 In–O, 1 Ga–O and 4 Zn–O", "bonds_made": "4 In–O, 1 Ga–O and 7 Zn–O"}, "atoms_within_3.5_Å_xyz": "Zn -1.42 -0.66 -0.38; O -1.28 0.64 1.01; O 0.02 -1.70 -1.15; In 1.99 -0.79 -0.75; O 1.50 1.27 -1.17; In 0.27 0.38 2.33; O 1.66 -0.96 1.49; Zn -0.27 1.63 -2.09; O -1.50 0.14 -2.30; O 1.43 2.01 1.68; O -1.31 2.80 -0.98; Ga 1.95 2.63 0.08; O -2.84 -1.65 0.66; In -2.38 2.39 0.89", "formation_energy_eV": {"r²SCAN": 2.17, "HSE06": 2.46, "DD-PBE0": 3.35, "HISS": 3.55, "HSE06, relaxed": 2.54}}, {"site": "O 131 (In2Zn2)", "its_metals_in_the_perfect_film_(and_how_many_O_each_has)": "Zn at 1.90 Å (4 O), In at 2.09 Å (5 O), In at 2.17 Å (6 O), Zn at 2.24 Å (5 O)", "film's_change": {"furthest_move": "O by 1.77 Å", "move_over_0.5_Å": "5 O, 1 Ga, 5 Zn and 1 In", "bonds_broken": "1 In–O, 1 Ga–O and 4 Zn–O", "bonds_made": "2 In–O, 1 Ga–O and 6 Zn–O"}, "atoms_within_3.5_Å_xyz": "Zn -1.45 -0.65 -0.44; O -1.27 0.64 0.99; O 0.05 -1.63 -1.14; In 1.91 -0.74 -0.55; O 1.55 1.28 -1.19; In 0.24 0.40 2.36; O 1.66 -0.95 1.60; Zn -0.27 1.61 -2.08; O -1.52 0.16 -2.30; O 1.45 1.98 1.66; O -1.29 2.81 -0.98; Ga 1.97 2.64 0.08; O -2.83 -1.64 0.66; In -2.37 2.40 0.89", "formation_energy_eV": {"r²SCAN": 2.25, "HSE06": 2.55, "DD-PBE0": 3.44, "HISS": 3.62, "HSE06, relaxed": 2.62}}, {"site": "O 96 (InGaZn)", "its_metals_in_the_perfect_film_(and_how_many_O_each_has)": "Ga at 1.96 Å (5 O), Zn at 2.00 Å (4 O), In at 2.06 Å (4 O)", "film's_change": {"furthest_move": "Ga by 3.82 Å", "move_over_0.5_Å": "2 Ga, 2 In, 8 Zn and 7 O", "bonds_broken": "4 In–O, 4 Ga–O and 10 Zn–O", "bonds_made": "6 In–O, 4 Ga–O and 9 Zn–O"}, "atoms_within_3.5_Å_xyz": "O 0.36 -1.08 1.32; Ga 0.04 0.63 1.91; In -0.90 -2.05 0.02; O -1.48 1.36 1.19; Zn -1.24 2.36 -0.45; O -1.44 -1.36 -1.85; O 1.42 1.84 1.62; Zn 0.07 -0.55 -2.85; O 0.51 2.77 -1.09; In 2.30 2.11 -0.29; O 3.18 0.27 -0.45", "formation_energy_eV": {"r²SCAN": 2.29}, "notes": ["Here or in a minimum beside it the film itself has relaxed for good, for which 0.52 eV, from the search, was added to every method's energy."]}], "lowest_at_charge_0,_from_210_starts": [{"site": "O 118 (In2Ga)", "trapped_electrons": {"of_the_highest_filled_level": "In with 4 O has 18% (and gains 0.60 e), In with 4 O has 15% (and gains 0.55 e)", "closest_of_those_metals": "In–In at 2.77 Å, against 3.62 in the perfect film"}, "film's_change": {"furthest_move": "Ga by 0.94 Å", "move_over_0.5_Å": "1 Ga, 1 O, 1 In and 1 Zn", "bonds_broken": "2 Zn–O", "bonds_made": "1 In–O, 1 Ga–O and 2 Zn–O"}, "atoms_within_3.5_Å_xyz": "In 1.47 -0.15 -0.14; In -0.56 1.45 -1.17; O 0.87 -2.04 1.07; O -2.03 1.41 0.36; Ga -0.74 -2.66 0.48; O 1.77 -1.58 -1.67; O 2.37 0.43 1.76; O -1.06 -2.47 -1.44; O -2.78 -0.23 -1.63; O -2.37 -2.10 1.10; In 0.97 1.01 3.08; In -3.36 -0.22 0.43; O 3.23 0.97 -0.76; Zn -1.68 2.38 1.93", "formation_energy_eV": {"r²SCAN": 2.67, "HSE06": 2.47, "DD-PBE0": 2.53, "HISS": 2.85, "HSE06, relaxed": 2.47}}, {"site": "O 118 (In2Ga)", "trapped_electrons": {"of_the_highest_filled_level": "In with 4 O has 19% (and gains 0.63 e), In with 5 O has 15% (and gains 0.47 e)", "closest_of_those_metals": "In–In at 2.88 Å, against 3.62 in the perfect film"}, "film's_change": {"furthest_move": "Ga by 0.93 Å", "move_over_0.5_Å": "1 Ga and 1 In", "bonds_broken": "1 Zn–O", "bonds_made": "1 In–O and 1 Ga–O"}, "atoms_within_3.5_Å_xyz": "In 1.70 -0.27 -0.20; In -0.46 1.42 -1.12; O -2.02 1.37 0.34; O 0.92 -2.10 1.00; Ga -0.72 -2.67 0.44; O 1.73 -1.06 -2.19; O 2.43 0.43 1.78; O -1.02 -2.49 -1.49; O -2.86 -0.29 -1.61; O -2.37 -2.13 1.05; In 0.96 1.02 3.05; In -3.39 -0.23 0.44; Zn -1.68 2.37 1.90", "formation_energy_eV": {"r²SCAN": 2.76, "HSE06": 2.58, "DD-PBE0": 2.65, "HISS": 2.97, "HSE06, relaxed": 2.59}}], "level_(+2/0)_from_the_conduction_edge_eV": {"r²SCAN": 0.25, "HSE06": 0.07, "DD-PBE0": -0.3, "HISS": -0.05, "HSE06, relaxed": 0.03}, "methods_agree_on_its_sign": false, "notes": ["The defect was undone at 53 minima of charge +2, and gains of up to 0.52 eV were added back at 151 of all 645."], "run_times": ["rough r²SCAN relaxations of a search, in our DFT code, 114 runs (161 atoms): 97 to 1,449 s each on 4 vCPUs (AMD EPYC, Intel Xeon).", "relaxations with a learned potential, and not DFT, 2 runs (161 atoms): 44 to 65 s each on one shared H100.", "anneals by molecular dynamics, and relaxations with a learned potential, and not DFT, 2 runs (161 atoms): 304 to 359 s each on one shared H100.", "r²SCAN single points at the search's sites, with the search for lower states, in our DFT code, 6 runs (161 atoms): 71 to 102 s each on one H200.", "r²SCAN relaxation and single point, in our DFT code, 3 runs (161 to 162 atoms): 175 to 287 s each on 8 vCPUs (AMD EPYC).", "single points in HSE06, DD-PBE0, HISS, with the search for lower states, in our DFT code (161 atoms): 594 s on 16 vCPUs (AMD EPYC).", "HSE06 relaxation and single point, in our DFT code, 2 runs (161 atoms): 362 to 428 s each on 16 vCPUs (AMD EPYC).", "single points in HSE06, DD-PBE0, HISS, with the search for lower states, in our DFT code, 2 runs (161 atoms): 39 to 44 s each on one H100.", "single points in HSE06, DD-PBE0, HISS, with the search for lower states, in our DFT code, 16 runs (161 to 162 atoms): 35 to 64 s each on one H200.", "HSE06 relaxation and single point, in our DFT code, 11 runs (161 to 162 atoms): 19 to 27 s each on one H200.", "rough r²SCAN relaxations of a search, in our DFT code (162 atoms): 45 s on 8 vCPUs (AMD EPYC).", "single points in r²SCAN, HSE06, DD-PBE0, HISS, with the search for lower states, in our DFT code (162 atoms): 154 s on one H200.", "single points in HSE06, with the search for lower states, in our DFT code (162 atoms): 38 s on one H200.", "r²SCAN relaxation and single point, in our DFT code, 9 runs (161 atoms): 11 to 18 s each on one H200.", "the whole cell's rough r²SCAN force constants, by finite differences, in our DFT code, 16 runs (161 atoms): 107 to 133 s each on one H200.", "r²SCAN relaxation and single point, in our DFT code (161 atoms): 13 s on one H100.", "r²SCAN saddle search and single point, in our DFT code, 6 runs (161 atoms): 12 to 14 s each on one H200.", "HSE06 saddle search and single point, in our DFT code, 6 runs (161 atoms): 24 to 32 s each on one H200.", "the molecule O₂ in each method, in our DFT code (2 atoms): 54 s on one H200."]}